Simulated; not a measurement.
{"formula": "PdBi2", "space_group": "I4/mmm", "property": "one free layer's structure and bands, and the energy to peel it off the crystal", "method": {"name": "r²SCAN+rVV10", "program": "our DFT code", "known_error": "In our tests its exfoliation energies lay within the wide scatter of measurements for three crystals and 35% under the one measurement for a fourth, and of gapless layers only graphene has been compared, whose work function it put 0.3 eV too low."}, "notes": ["Energies are for each Å² that the layer has in the crystal.", "The layer's values leave out spin–orbit coupling.", "The layer was relaxed with about 14 Å of vacuum between its images, keeping its symmetry, and wasn't tested for distortions or unstable vibrations. Its cell is converged to about 0.3% by its stress, with any steps made between relaxations in fixed cells.", "The space group and the ground state are the bulk crystal's, as are the sizes of the errors in the later notes, though their warnings about the method hold for the layer too.", "The remaining notes are on the crystal's structure and ground state.", "A real form can lie above another if it is made at high pressure or temperature. DFT can also misrank two forms, as r²SCAN puts rutile above anatase, and hcp Co above bcc."], "caution": "Some of these results are doubtful; see the notes after them.", "structure": {"free_layer": {"layer_group_in_its_standard_setting": "p4/mmm", "cell": {"a": 3.266, "b": 3.266, "gamma": 90.0}, "columns": ["element", "x", "y", "height_Å"], "atoms": [["Pd", 0.0, 0.0, 0.0], ["Bi", 0.5, 0.5, -1.833], ["Bi", 0.5, 0.5, 1.833]], "relaxed_in": "r²SCAN+rVV10"}, "bulk_crystal": {"cell": {"a": 3.366, "c": 13.033}, "sites": [["Pd", "2a", 0, 0, 0], ["Bi", "4e", 0, 0, 0.3652]], "relaxed_in": "r²SCAN+rVV10", "starting_structure": "a measured one from the Crystallography Open Database"}}, "values": {"exfoliation_energy_meV_per_Å2": 39.4, "exfoliation_energy_meV_per_atom": 149, "layer_band_gap_eV": 0.0, "layer_states_at_fermi_level_per_eV_per_atom": 0.33, "layer_work_function_eV": 3.65, "layer_magnetic_order": "none", "layer_thickness_between_outermost_nuclei_Å": 3.67, "layer_strain_when_freed_percent": -3.0, "layer_spacing_in_the_crystal_Å": 6.52, "shortest_contact_between_layers_Å": 3.83}, "ground_state": {"method": "r²SCAN+rVV10", "program": "our DFT code", "energy_above_hull_meV_per_atom": 49, "magnetic_order": "none"}, "repeats": [{"of": "the peeling of one layer", "report": ["VASP repeated the free layer in r²SCAN+rVV10, with its atoms where our DFT code left them, and our DFT code's figures are in brackets: it has no gap either, its highest filled level lies 3.64 eV below the vacuum's (3.65) and the exfoliation energy is 38.9 meV/Å² (39.4)."]}], "notes_on_the_results": {"notes": ["The shortest contact between the crystal's layers is Bi–Bi, which may be partly a chemical bond, unlike those in the van der Waals crystals of our tests.", "The remaining notes are on the crystal's structure and ground state.", "The crystal lies 49 meV per atom above another structure of this formula, one from Alexandria in space group Fm-3m."]}, "run_times": {"this_property": ["Our DFT code, r²SCAN+rVV10 single point, 5 runs (3 atoms): from 9 s (289 k-points, cell with vacuum) to 23 s (2,890 k-points) on 4 vCPUs (AMD EPYC), summing to 64 s.", "Our DFT code, r²SCAN+rVV10 single point (3 atoms, 2,890 k-points): 17 s on 16 vCPUs (AMD EPYC).", "Our DFT code, r²SCAN+rVV10 relaxation in a fixed cell, 4 runs (3 atoms, 289 k-points, cell with vacuum): from 8 s (4 steps) to 14 s (3 steps) on 4 vCPUs (AMD EPYC), summing to 44 s.", "Our DFT code, r²SCAN+rVV10 single point with band energies (3 atoms, 289 k-points, bands at 141 k-points, cell with vacuum): 13 s on 4 vCPUs (AMD EPYC).", "Together these used 13 vCPU-minutes."]}}